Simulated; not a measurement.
{"formula": "CdZn3Al8S16", "space_group": "R3m", "property": "effective masses", "method": {"name": "r²SCAN without spin–orbit coupling or phonons, as the bare bands' conductivity masses, averaged over each edge's carriers at 300 K", "program": "The DFT code and BoltzTraP2 26.3.1", "known_error": "In our tests against HSE06 with spin–orbit coupling, r²SCAN's mean masses were 8% off for the electrons of 12 semiconductors and 13% off for the holes of nine, which were mostly too light."}, "notes": ["A carrier's mass is the harmonic mean over directions.", "The distance to the next band is the least at one k-point, among the states within 0.1 eV of the edge.", "The calculated cell is nearly 2 copies of a smaller one. That folds the bands, so the next band can be the same one, brought from another wavevector.", "The remaining notes are on the crystal's structure and ground state.", "The gap in r²SCAN is typically 20 to 30% too narrow, by our tests."], "structure": {"cell": {"a": 7.134, "c": 34.959}, "sites": [["Cd", "3a", 0, 0, -0.0008], ["Zn", "3a", 0, 0, 0.1246], ["Zn", "3a", 0, 0, 0.4998], ["Zn", "3a", 0, 0, 0.6251], ["Al", "3a", 0, 0, 0.3125], ["Al", "3a", 0, 0, 0.8125], ["Al", "9b", 0.1662, 0.8338, 0.3966], ["Al", "9b", 0.1673, 0.8327, 0.8948], ["S", "3a", 0, 0, 0.1917], ["S", "3a", 0, 0, 0.4338], ["S", "3a", 0, 0, 0.6925], ["S", "3a", 0, 0, 0.929], ["S", "9b", 0.1538, 0.8462, 0.269], ["S", "9b", 0.154, 0.846, 0.7693], ["S", "9b", 0.1787, 0.8213, 0.5217], ["S", "9b", 0.1854, 0.8146, 0.0237]], "relaxed_in": "r²SCAN", "starting_structure": "a calculated one from the Materials Project"}, "values": {"electron_mass_mₑ": 0.46, "electron_masses_by_direction_mₑ": {"in the ab plane": 0.45, "along c": 0.48}, "electron_density_of_states_mass_mₑ": 0.85, "effective_density_of_conduction_states_at_300_K_per_cm3": 2e+19, "distance_to_the_next_conduction_band_eV": 0.0, "hole_mass_mₑ": 1.1, "hole_masses_by_direction_mₑ": {"in the ab plane": 0.96, "along c": 1.5}, "hole_density_of_states_mass_mₑ": 5.5, "effective_density_of_valence_states_at_300_K_per_cm3": 3.2e+20, "distance_to_the_next_valence_band_eV": 0.0}, "ground_state": {"method": "r²SCAN", "program": "dft", "energy_above_hull_meV_per_atom": 10, "magnetic_order": "none"}, "run_times": {"this_property": ["r²SCAN single point with band energies, 6 runs (28 atoms, 25 k-points): from 18 s (bands at 16 k-points) to 1.8 min (bands at 320 k-points) on 16 vCPUs, summing to 5.0 min.", "r²SCAN single point with band energies (28 atoms, 25 k-points, bands at 1 k-point): 21 s on 4 vCPUs (Intel Xeon).", "BoltzTraP2, band interpolation and Boltzmann transport (28 atoms, 14 bands, 611 irreducible k-points): 9 s on 4 vCPUs (AMD EPYC).", "Together these used 82 vCPU-minutes."]}}